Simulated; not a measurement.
{"fragment": "Ti(CH3)Cp", "formula": "TiC6H8", "abbreviations": {"Cp": "cyclopentadienyl, C5H5"}, "face": "TiSi(210)", "about": "Part of a network of reactions for the thermal atomic layer deposition of TiSi on itself. The slab was cut from the crystal at rev-vdW-DF2's lattice (a = 6.520, b = 3.632, c = 4.994 Å), and is 8.2 Å thick, with its lowest 56% of atoms held and Si outermost. In rev-vdW-DF2 it had the lowest surface energy of 38 endings of 9 low-index faces that aren't polar, each in its smallest cell, at chemical potentials midway between those of the film's equilibria with its two neighbouring solids. In rev-vdW-DF2's tests of this slab with Cl, CO and an adatom, a finer k-mesh than the energies' moved an energy of adsorption by up to 0.005 eV (0.3%), a wider cell (where the site was the same) by 0.006 eV (0.4%), and more held layers by 0.03 eV (1.6%), where the percentages are of those energies' mean size.", "method": "Plane-wave PAW DFT. rev-vdW-DF2 made the structures and vibrations, from starts that learned potentials proposed, and r²SCAN+rVV10, optB88-vdW and RPBE are single points on those structures. optB88-vdW is close kin to rev-vdW-DF2, so their agreement shows little, and RPBE has no dispersion, so it binds large fragments too weakly. A star marks what is adsorbed. Each fragment is alone in its cell on a clean face, where a film that grows is crowded and rough. Energies are electronic, with no zero-point energy unless they say so. The slab is Ti32Si32, with its lowest 36 atoms held, in a cell of 0.97 nm² by 25 Å, with a dipole correction. Its k-mesh is 2×2 shifted for structures and 3×3 shifted for energies, which are extrapolated from a Gaussian smearing of 0.2 eV. Each energy had a search for lower electronic states. rev-vdW-DF2's also tested for a magnet, and the other methods have spin only where it found one. Free molecules and solids were relaxed in rev-vdW-DF2 too, in cells and meshes of their own, and each method has one cutoff for them and the slab. Atoms count as bonded within 1.22 times the sum of their covalent radii plus 0.1 Å, and hollows of different stacking aren't told apart. Wavenumbers are with the slab held still, so by the reduced mass the stretch of a bond to one of its atoms is too low, by up to about half where that atom is much the lighter.", "search": "The learned potential PET-MAD relaxed 112 starts, which were made by docking it at random sites. It then tried 96 changes to the lowest. Another learned potential relaxed 144 more starts. DFT relaxed 4 of the proposed structures.", "known_errors": ["Against 9 binding energies of H, O and small molecules on Ru, Rh and Ir, derived from measurements, the mean absolute error was 0.33 eV (29% of the mean size) in rev-vdW-DF2, 0.49 (43%) in r²SCAN+rVV10, 0.33 (29%) in optB88-vdW and 0.29 (25%) in RPBE. In rev-vdW-DF2, all of them were too strong. RPBE's error is mostly that of NH₃ and two alkanes, which it binds too weakly or not at all. In rev-vdW-DF2, 7 differences between them of over 0.2 eV (0.61 on average) were 25% off, and 100% had the right sign. So rev-vdW-DF2 missed our pass mark (0.2 eV and 25%, with differences under 50% off and 85% right in sign). Trends between faces are barely tested. No measured case had a halogen, a precursor or a large ligand, or was on Mo or a compound.", "In all 26 whole reactions that were checked against tabulated enthalpies (of metal halides, carbonyls and RuO₄), all four methods put the way from the gaseous precursor to the film too far uphill, by a mean 1.6 to 1.9 eV a molecule (47% to 57% of the mean size). Their spread doesn't show this error, and how it's shared among the steps is unknown.", "A random 75 early fragments were searched again, about three times as hard and from another seed. In rev-vdW-DF2 that found a state over 0.1 eV lower (3% of a mean formation energy) in 6 of them, by at most 0.8 eV. The larger ones among them had had about 50 to 65 starts on PET-MAD, where later ones have 112."], "first_starts_that_became_something_else_on_PET-MAD": {"TiH(cyclo[CCHCHCHCH])(CH3)*": 2}, "formation_energy_eV": {"reaction": "Ti(solid) + 6 CH4(g) → Ti(CH3)(Cp)* + 8 H2(g)", "rev-vdW-DF2": 3.95, "r²SCAN+rVV10": 4.52, "optB88-vdW": 3.91, "RPBE": 5.8, "range": "1.89 eV, 42% of their mean size (0.61 eV without RPBE)", "signs": "agree"}, "in_rev-vdW-DF2": {"bonded": "Ti to 2 Si and 3 Ti; C to 1 Ti (×2); H to 1 Ti", "bonds_to_the_slab_Å": {"Ti1–Si(s)": [2.45, 2.72], "Ti1–Ti(s)": [2.88, 3.17, 3.27], "C2–Ti(s)": [2.35], "H4–Ti(s)": [2.08], "C12–Ti(s)": [2.65]}, "own_bonds_Å": {"Ti1–C2": 2.22, "Ti1–C6": 2.4, "Ti1–C8": 2.38, "C6–C8": 1.43, "Ti1–C10": 2.36, "C8–C10": 1.41, "Ti1–C12": 2.34, "C10–C12": 1.43, "Ti1–C14": 2.4, "C6–C14": 1.41, "C12–C14": 1.43}, "bader_charge_e": 0.19, "bader_charges_e": {"Ti1": 1.35, "C2": -0.54, "C6": -0.14, "C8": -0.13, "C10": -0.15, "C12": -0.26, "C14": -0.14}, "work_function_eV": {"clean": 4.59, "with_it": 3.88}, "d_band_centre_of_the_bonded_atoms_when_clean_eV": 1.03, "largest_move_of_a_slab_atom_Å": 0.29, "wavenumbers_cm-1": "58 83 92 108 145 160 192 286 297 317 336 380 402 519 592 594 631 776 785 814 823 844 884 935 953 1006 1035 1051 1112 1220 1226 1303 1333 1358 1401 1406 1417 2672 2870 2909 2985 3125 3134 3139 3149", "poses_and_their_eV_above_it_on_the_structures_mesh": [["Ti to 2 Si and 3 Ti; C to 1 Ti (×2); H to 1 Ti", 0.0], ["Ti to 2 Si and 3 Ti; C to 1 Ti (×2); H to 1 Ti", 0.18], ["Ti to 3 Si and 2 Ti; C to 1 Ti; H to 1 Ti", 0.51]], "structure_Å": "Ti1 0.00 0.00 1.48; C2 -0.68 2.02 2.09; H3 -1.46 1.62 2.75; H4 -1.19 2.92 1.62; H5 0.12 2.46 2.71; C6 -0.51 -0.94 3.62; H7 -1.47 -0.74 4.09; C8 0.67 -0.16 3.76; H9 0.77 0.74 4.36; C10 1.68 -0.74 2.96; H11 2.70 -0.39 2.84; C12 1.12 -1.89 2.31; H13 1.71 -2.69 1.82; C14 -0.23 -2.02 2.75; H15 -0.92 -2.80 2.45; Si(s) -0.12 -0.34 -0.94; Ti(s) 2.16 0.84 -0.81; Ti(s) -0.70 2.18 -0.26; Ti(s) 1.50 -2.15 -0.30; Si(s) -2.31 0.09 0.05"}, "run_times": ["a search for a fragment's poses with the learned potential PET-MAD (79 atoms): 1,068 s on 16 vCPUs (Intel Xeon).", "relaxations with a learned potential, and not DFT (79 atoms): 41 s on one shared H100.", "rev-vdW-DF2 relaxation of a slab, 5 runs (64 to 79 atoms): 52 to 601 s each on 16 vCPUs (AMD EPYC, Intel Xeon).", "rev-vdW-DF2 single point on a slab, with a search for lower electronic states, 3 runs (64 to 79 atoms): 60 to 426 s each on 16 vCPUs (AMD EPYC, Intel Xeon).", "r²SCAN+rVV10 single point on a slab, with a search for lower electronic states, 2 runs (64 to 79 atoms): 118 to 346 s each on 16 vCPUs (AMD EPYC, Intel Xeon).", "optB88-vdW single point on a slab, with a search for lower electronic states, 2 runs (64 to 79 atoms): 38 to 72 s each on 16 vCPUs (AMD EPYC, Intel Xeon).", "RPBE single point on a slab, with a search for lower electronic states, 2 runs (64 to 79 atoms): 32 to 74 s each on 16 vCPUs (Intel Xeon).", "rev-vdW-DF2 force constants of an adsorbate by finite differences in the DFT code, 3 runs (79 atoms): 346 to 493 s each on 16 vCPUs (AMD EPYC)."]}